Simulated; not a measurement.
{"material": "ScB₂ on α-Ga₂O₃(0001)", "family": "contacts to zinc oxide and gallium oxide", "design": {"semiconductor": "alpha-Ga2O3", "face": "(0001)", "contact": "ScB2"}, "name": "ScB₂ on α-Ga₂O₃(0001)", "semiconductor": "alpha-Ga2O3", "semiconductor_face": "(0001)", "contact": "ScB2", "contact_structure": "relaxed from COD 1510831", "contact_space_group": "P6/mmm", "spin": "none, so any magnetic order is left out", "terminating_element": null, "segregated_element": null, "method": "Periodic cells of alternating semiconductor and contact, each with two interfaces and its own orientation of the contact, which takes the strain. The learned potential PET-MAD chose each cell's endings and arrangement. Our DFT code then relaxed all but the semiconductor's middle in r²SCAN (PAW, 480 eV). A barrier joins r²SCAN's Fermi level to the bulk's HSE06 band edges through the electrostatic potential in that middle, with spin–orbit coupling in the valence edge. It and the interface energy are means of the cell's two interfaces. The interface energy is against the bulk semiconductor and the strained contact, whose strain energy is the learned potential's, at the chemical potentials given, which are in the middle of any range that is left free, and against the pure element for any added atoms. That with no reservoir has each cell at the potentials that favour it least, of those that the two crystals allow. A relaxation has settled once its forces are under 0.12 eV/Å and the next step promises under 0.03 eV, or once they are under 0.35 eV/Å and two steps have gained under 0.03 eV.", "check_against_measurements": {"summary": "This method failed its comparison with measurements on such contacts. Against published electron barriers of 28 contacts on ZnO and β-Ga₂O₃, it was 0.57 eV off (root mean square), and 0.28 eV too low on average. The difference between two contacts was 0.75 eV off, which is worse than the 0.25 eV of predicting none, as it makes barriers vary with the metal far more than measured ones do. Compounds and interface energies are unchecked. That comparison came before the search was made to favour stoichiometric faces, and a rerun of most of its cases was still worse than predicting none. The calculated gaps of ZnO and β-Ga₂O₃ are only 2.50 and 4.19 eV, against a measured 3.35 (as quoted in Allen's thesis, University of Canterbury, 2008) and 4.88 (as quoted by Mock et al., Physical Review B 96, 245205, 2017), so hole barriers are probably too low. So these values are this method's, and aren't known to be a real contact's.", "properties": {}}, "notes": ["every interface is clean and at 0 K; the search lets the outer 3 to 4 Å of each crystal mix, which for a reactive metal can take up most or all of the contact, as that may be only 11 Å thick", "the search is short and can miss the lowest arrangement, and the barriers have no image lowering or band bending", "the k-mesh is shifted to leave out the zone's centre, so states at a band's very edge aren't sampled; a negative barrier means that the Fermi level lies in the band, and its size is rough", "VASP supplied the band edges' small steps from the k-mesh to the true extrema, and the spin–orbit shift", "in choosing the cells, any more or less O than a stoichiometric face has was priced at whichever end of the semiconductor's range of chemical potentials favours it least"], "caution": "Some of these results are doubtful; see the notes after them.", "electron_barrier_eV": 0.48, "hole_barrier_eV": 4.15, "hse06_band_gap_eV": 4.62, "interface_energy_J_per_m2": -3.12, "interface_energy_with_no_reservoir_J_per_m2": 0.32, "values_are": "means over the cells", "cells_without_a_result": 0, "barrier_standard_error_eV": 0.44, "barrier_standard_error_is": "from the difference between a cell's two interfaces", "chemical_potentials_against_the_elements_eV": {"Ga": -2.59, "O": -1.72, "Sc": -1.37, "B": -0.69}, "cells": [{"contact_face": "(0001)", "contact_strains_percent": [3.8, 3.8], "area_angstrom2": 64.5, "formula": "B56Ga59O99Sc35", "electron_barrier_eV": 0.48, "hole_barrier_eV": 4.15, "interface_energy_J_per_m2": -3.12, "rough_electron_barriers_at_the_semiconductors_upper_and_lower_faces_from_the_field_in_its_middle_eV": [0.92, 0.04], "k_mesh": [4, 4, 1], "largest_force_eV_per_angstrom": 0.062, "relaxation_settled": true, "thickest_mixed_layer_angstrom": 0.0, "contact_atoms": 91, "contact_atoms_over_3.6_angstrom_from_the_semiconductors": 51, "structure_from_the_learned_potential": {"lattice_angstrom": [[0.0, 8.633, 0.0], [-7.476, -4.317, 0.0], [-1.952, -0.745, 39.55]], "species": ["B", "B", "B", "B", "B", "B", "B", "B", "B", "B", "B", "B", "B", "B", "Sc", "Sc", "Sc", "Sc", "Sc", "Sc", "Sc", "O", "O", "O", "O", "O", "O", "O", "O", "O", "Ga", "Ga", "Ga", "Ga", "Ga", "Ga", "O", "O", "O", "O", "O", "O", "O", "O", "O", "Ga", "Ga", "Ga", "Ga", "Ga", "Ga", "O", "O", "O", "O", "O", "O", "O", "O", "O", "Ga", "Ga", "Ga", "Ga", "Ga", "Ga", "O", "O", "O", "O", "O", "O", "O", "O", "O", "Ga", "Ga", "Ga", "Ga", "Ga", "Ga", "O", "O", "O", "O", "O", "O", "O", "O", "O", "Ga", "Ga", "Ga", "Ga", "Ga", "Ga", "O", "O", "O", "O", "O", "O", "O", "O", "O", "Ga", "Ga", "Ga", "Ga", "Ga", "Ga", "O", "O", "O", "O", "O", "O", "O", "O", "O", "Ga", "Ga", "Ga", "Ga", "Ga", "Ga", "O", "O", "O", "O", "O", "O", "O", "O", "O", "Ga", "Ga", "Ga", "Ga", "Ga", "Ga", "O", "O", "O", "O", "O", "O", "O", "O", "O", "Ga", "Ga", "Ga", "Ga", "Ga", "Ga", "O", "O", "O", "O", "O", "O", "O", "O", "O", "Ga", "Ga", "Ga", "Ga", "Ga", "O", "O", "O", "O", "O", "O", "O", "O", "O", "Sc", "Sc", "Sc", "Sc", "Sc", "Sc", "Sc", "B", "B", "B", "B", "B", "B", "B", "B", "B", "B", "B", "B", "B", "B", "Sc", "Sc", "Sc", "Sc", "Sc", "Sc", "Sc", "B", "B", "B", "B", "B", "B", "B", "B", "B", "B", "B", "B", "B", "B", "Sc", "Sc", "Sc", "Sc", "Sc", "Sc", "Sc", "B", "B", "B", "B", "B", "B", "B", "B", "B", "B", "B", "B", "B", "B", "Sc", "Sc", "Sc", "Sc", "Sc", "Sc", "Sc"], "cartesian_positions_angstrom": [[-6.976, 0.511, -14.648], [-1.973, 0.535, -14.619], [-4.136, -1.899, -14.663], [-1.606, 2.387, -14.624], [-0.905, 6.073, -14.57], [-5.183, 1.118, -14.578], [-2.681, 5.47, -14.57], [-3.776, -0.088, -14.565], [-5.933, -2.525, -14.554], [-3.037, 3.63, -14.572], [-4.824, 3.003, -14.547], [-7.342, -1.315, -14.531], [-0.557, 7.933, -14.526], [-6.281, 4.25, -14.512], [-4.464, 4.953, -12.956], [-3.329, 1.791, -12.902], [-6.536, 2.278, -12.868], [-2.401, 7.285, -12.822], [-1.285, 4.297, -12.714], [-5.579, -0.745, -12.693], [-0.378, 1.122, -12.653], [-6.959, 0.397, -11.74], [-1.946, 0.16, -11.578], [-4.12, -1.762, -11.667], [-1.713, 2.64, -11.622], [-6.591, -2.345, -11.303], [-1.691, 6.028, -11.301], [-4.366, 1.528, -11.263], [-6.696, 3.056, -11.101], [-4.311, 4.221, -11.183], [-0.04, 5.834, -10.275], [-2.625, 1.426, -10.298], [-4.993, 5.755, -10.278], [-5.066, 2.904, -9.985], [-2.477, 7.108, -9.838], [0.002, 2.792, -9.788], [-0.816, 4.352, -9.182], [-3.286, 0.023, -9.111], [-1.006, 1.388, -9.07], [-5.74, -1.516, -9.02], [-6.007, 1.446, -8.988], [-3.302, 2.712, -9.004], [-0.818, 7.059, -8.924], [-3.471, 5.75, -9.004], [-5.766, 4.481, -8.955], [-2.503, 4.283, -8.18], [-4.992, 0.02, -8.159], [-0.01, 8.629, -8.133], [-2.5, 1.452, -7.506], [-7.454, 1.467, -7.473], [-4.996, 5.738, -7.492], [-1.715, 3.011, -6.797], [-4.24, 1.301, -6.78], [-1.532, 0.0, -6.776], [-1.737, 5.609, -6.788], [-6.512, -0.012, -6.773], [-4.227, -1.311, -6.769], [-6.747, -2.986, -6.758], [-3.993, 4.298, -6.759], [-6.712, 3.032, -6.733], [-0.005, 2.885, -5.885], [-2.496, -1.445, -5.904], [-4.977, 2.876, -5.886], [-4.98, -0.01, -5.296], [-7.475, -4.312, -5.283], [-2.494, 4.321, -5.307], [-3.242, -0.124, -4.519], [-0.768, 1.571, -4.516], [-3.464, 2.866, -4.528], [-5.731, 4.194, -4.511], [-3.256, 5.886, -4.523], [-5.962, -1.445, -4.515], [-0.756, 4.194, -4.521], [-5.746, 1.565, -4.524], [-0.978, 7.185, -4.526], [-2.492, 1.439, -3.657], [-4.984, -2.878, -3.657], [0.0, 5.755, -3.657], [0.0, 2.878, -3.064], [-2.492, -1.439, -3.064], [-4.984, 2.878, -3.064], [-6.72, 0.128, -2.24], [-1.736, 2.75, -2.24], [-6.498, -2.878, -2.24], [-1.736, 0.128, -2.24], [-4.228, -1.567, -2.24], [-1.513, 5.755, -2.24], [-4.228, 4.445, -2.24], [-6.72, 2.75, -2.24], [-4.005, 1.439, -2.24], [-4.984, 0.0, -1.417], [-7.476, -4.316, -1.417], [-2.492, 4.316, -1.417], [-2.492, 1.439, -0.823], [-4.984, 5.755, -0.823], [-7.476, 1.439, -0.823], [-0.757, 1.311, 0.0], [-5.741, -1.311, 0.0], [-0.979, 4.316, 0.0], [-3.249, 5.627, 0.0], [-0.757, 7.322, 0.0], [-3.471, 0.0, 0.0], [-5.741, 1.311, 0.0], [-3.249, 3.006, 0.0], [-5.963, 4.316, 0.0], [0.0, 2.878, 0.823], [-2.492, -1.439, 0.823], [-4.984, 2.878, 0.823], [-4.984, 0.0, 1.417], [-7.476, -4.316, 1.417], [-2.492, 4.316, 1.417], [-4.228, 1.567, 2.24], [-6.72, -0.128, 2.24], [-4.005, -1.439, 2.24], [-6.72, -2.75, 2.24], [-1.736, -0.128, 2.24], [-6.498, 2.878, 2.24], [-1.736, 5.884, 2.24], [-4.228, 4.188, 2.24], [-1.513, 2.878, 2.24], [-2.492, 1.439, 3.064], [-4.984, -2.878, 3.064], [0.0, 5.755, 3.064], [0.0, 2.878, 3.657], [-2.492, -1.439, 3.657], [-4.984, 2.878, 3.657], [-5.737, -1.57, 4.506], [-3.246, 0.123, 4.505], [-5.962, 1.443, 4.492], [-0.763, 7.066, 4.504], [-5.737, 4.443, 4.491], [-0.982, 1.438, 4.505], [-3.253, 2.748, 4.491], [-0.756, 4.45, 4.505], [-3.467, 5.761, 4.505], [-4.982, 0.012, 5.298], [-7.467, -4.325, 5.294], [-2.504, 4.313, 5.294], [-2.52, 1.455, 5.896], [-4.984, -2.906, 5.896], [0.028, 5.77, 5.896], [-1.733, 3.024, 6.719], [-6.485, -0.014, 6.724], [-6.734, -3.007, 6.721], [-1.526, 0.003, 6.757], [-4.22, -1.321, 6.762], [-1.726, 5.638, 6.759], [-6.726, 2.988, 6.767], [-4.208, 1.315, 6.77], [-4.019, 4.332, 6.77], [-0.004, 2.878, 7.43], [-2.489, 7.196, 7.507], [-4.984, 2.877, 7.746], [-0.083, 0.008, 8.12], [-2.447, 4.387, 8.122], [-4.943, -0.073, 8.129], [-5.593, 1.43, 8.987], [-5.939, 4.125, 8.986], [-3.425, 3.081, 8.991], [-0.85, 1.579, 8.997], [-0.703, 4.278, 9.008], [-5.903, -1.526, 9.022], [-3.326, 5.925, 9.04], [-0.978, 7.114, 9.04], [-3.172, -0.069, 9.05], [-7.225, 1.526, 9.746], [-5.041, 5.489, 9.748], [-2.679, 1.634, 9.767], [-7.472, -1.435, 10.168], [-2.502, -1.434, 10.324], [-1.506, 2.485, 11.397], [-6.414, -2.532, 11.431], [-7.09, 0.041, 11.431], [-6.623, 2.328, 11.465], [-4.666, 4.555, 11.466], [-3.719, 1.748, 11.481], [-2.446, 5.614, 11.548], [-1.172, -0.592, 11.549], [-3.911, -0.706, 11.55], [-3.122, 3.568, 12.296], [-6.541, 4.16, 12.301], [-5.345, 0.901, 12.306], [-0.878, 6.046, 12.6], [-4.317, -2.279, 12.604], [-2.342, 0.533, 12.609], [-0.026, 2.873, 12.809], [-5.008, 2.871, 14.398], [-1.463, 4.128, 14.414], [-0.391, 0.995, 14.416], [-5.691, -0.828, 14.417], [-2.515, 7.187, 14.448], [-1.839, 2.263, 14.465], [-6.066, -2.714, 14.469], [-7.118, 0.431, 14.47], [-4.653, 4.686, 14.466], [-0.727, 7.809, 14.471], [-2.872, 5.328, 14.471], [-6.756, 2.27, 14.468], [-3.948, -0.207, 14.473], [-3.614, 1.655, 14.471], [-2.167, 0.406, 16.167], [-3.234, 3.486, 16.174], [-5.363, 1.028, 16.175], [-0.024, 2.872, 16.174], [-4.293, -2.069, 16.166], [-6.428, 4.101, 16.175], [-1.088, 5.96, 16.166], [-2.514, 7.187, 17.948], [-3.583, 1.637, 17.948], [-5.717, -0.83, 17.942], [-0.379, 1.02, 17.942], [-4.65, 4.72, 17.949], [-6.786, 2.256, 17.95], [-1.446, 4.106, 17.941], [-0.735, 7.805, 17.949], [-1.804, 2.255, 17.945], [-3.939, -0.212, 17.948], [-6.074, -2.679, 17.946], [-2.87, 5.339, 17.948], [-5.007, 2.872, 17.949], [-7.142, 0.406, 17.946], [-2.159, 0.405, 19.694], [-3.227, 3.49, 19.695], [-5.364, 1.023, 19.697], [-0.023, 2.873, 19.693], [-4.295, -2.06, 19.695], [-6.432, 4.107, 19.698], [-1.091, 5.956, 19.696], [-2.513, 7.187, 21.458], [-3.58, 1.638, 21.448], [-5.717, -0.829, 21.454], [-0.379, 1.023, 21.453], [-4.651, 4.724, 21.457], [-6.786, 2.256, 21.461], [-1.445, 4.106, 21.446], [-0.736, 7.806, 21.461], [-1.804, 2.255, 21.449], [-3.937, -0.21, 21.45], [-6.074, -2.675, 21.45], [-2.867, 5.339, 21.454], [-5.005, 2.875, 21.458], [-7.143, 0.406, 21.455], [-2.158, 0.406, 23.21], [-3.221, 3.488, 23.2], [-5.356, 1.025, 23.201], [-0.032, 2.872, 23.199], [-4.288, -2.057, 23.206], [-6.441, 4.114, 23.207], [-1.089, 5.954, 23.214]]}, "structure_relaxed_in_r2scan": {"lattice_angstrom": [[0.0, 8.633, 0.0], [-7.476, -4.317, 0.0], [-1.919, -0.699, 39.37]], "species": ["B", "B", "B", "B", "B", "B", "B", "B", "B", "B", "B", "B", "B", "B", "Sc", "Sc", "Sc", "Sc", "Sc", "Sc", "Sc", "O", "O", "O", "O", "O", "O", "O", "O", "O", "Ga", "Ga", "Ga", "Ga", "Ga", "Ga", "O", "O", "O", "O", "O", "O", "O", "O", "O", "Ga", "Ga", "Ga", "Ga", "Ga", "Ga", "O", "O", "O", "O", "O", "O", "O", "O", "O", "Ga", "Ga", "Ga", "Ga", "Ga", "Ga", "O", "O", "O", "O", "O", "O", "O", "O", "O", "Ga", "Ga", "Ga", "Ga", "Ga", "Ga", "O", "O", "O", "O", "O", "O", "O", "O", "O", "Ga", "Ga", "Ga", "Ga", "Ga", "Ga", "O", "O", "O", "O", "O", "O", "O", "O", "O", "Ga", "Ga", "Ga", "Ga", "Ga", "Ga", "O", "O", "O", "O", "O", "O", "O", "O", "O", "Ga", "Ga", "Ga", "Ga", "Ga", "Ga", "O", "O", "O", "O", "O", "O", "O", "O", "O", "Ga", "Ga", "Ga", "Ga", "Ga", "Ga", "O", "O", "O", "O", "O", "O", "O", "O", "O", "Ga", "Ga", "Ga", "Ga", "Ga", "Ga", "O", "O", "O", "O", "O", "O", "O", "O", "O", "Ga", "Ga", "Ga", "Ga", "Ga", "O", "O", "O", "O", "O", "O", "O", "O", "O", "Sc", "Sc", "Sc", "Sc", "Sc", "Sc", "Sc", "B", "B", "B", "B", "B", "B", "B", "B", "B", "B", "B", "B", "B", "B", "Sc", "Sc", "Sc", "Sc", "Sc", "Sc", "Sc", "B", "B", "B", "B", "B", "B", "B", "B", "B", "B", "B", "B", "B", "B", "Sc", "Sc", "Sc", "Sc", "Sc", "Sc", "Sc", "B", "B", "B", "B", "B", "B", "B", "B", "B", "B", "B", "B", "B", "B", "Sc", "Sc", "Sc", "Sc", "Sc", "Sc", "Sc"], "cartesian_positions_angstrom": [[-7.007, 0.472, -14.598], [-2.011, 0.496, -14.514], [-4.163, -1.956, -14.59], [-1.634, 2.347, -14.58], [-0.929, 6.028, -14.53], [-5.224, 1.068, -14.524], [-2.705, 5.428, -14.498], [-3.808, -0.126, -14.487], [-5.952, -2.576, -14.489], [-3.047, 3.582, -14.511], [-4.867, 2.963, -14.492], [-7.366, -1.364, -14.467], [-0.578, 7.885, -14.446], [-6.303, 4.2, -14.474], [-4.478, 4.858, -12.947], [-3.404, 1.782, -12.904], [-6.586, 2.242, -12.866], [-2.416, 7.243, -12.788], [-1.316, 4.244, -12.644], [-5.591, -0.79, -12.626], [-0.388, 1.039, -12.558], [-6.955, 0.359, -11.686], [-1.888, -0.038, -11.302], [-4.091, -1.713, -11.52], [-1.718, 2.52, -11.606], [-6.59, -2.366, -11.21], [-1.677, 5.932, -11.288], [-4.331, 1.492, -11.169], [-6.666, 3.034, -11.063], [-4.277, 4.224, -11.114], [-0.045, 5.836, -10.267], [-2.622, 1.408, -10.268], [-4.963, 5.748, -10.242], [-5.053, 2.892, -9.986], [-2.474, 7.183, -9.932], [0.026, 2.79, -9.735], [-0.785, 4.351, -9.11], [-3.263, 0.059, -8.974], [-0.996, 1.41, -8.988], [-5.73, -1.526, -8.93], [-6.011, 1.446, -8.94], [-3.283, 2.727, -8.959], [-0.829, 7.05, -8.898], [-3.443, 5.801, -8.966], [-5.748, 4.474, -8.902], [-2.508, 4.308, -8.2], [-4.985, 0.034, -8.141], [-0.007, 8.613, -8.143], [-2.5, 1.445, -7.513], [-7.457, 1.462, -7.49], [-4.995, 5.756, -7.489], [-1.726, 3.008, -6.745], [-4.236, 1.306, -6.724], [-1.518, 0.008, -6.718], [-1.728, 5.608, -6.748], [-6.51, 0.004, -6.717], [-4.234, -1.309, -6.699], [-6.739, -2.993, -6.707], [-3.995, 4.316, -6.724], [-6.72, 3.024, -6.699], [-0.006, 2.886, -5.885], [-2.49, -1.446, -5.908], [-4.978, 2.883, -5.892], [-4.979, -0.008, -5.293], [-7.479, -4.308, -5.296], [-2.492, 4.317, -5.323], [-3.243, -0.126, -4.482], [-0.761, 1.571, -4.478], [-3.468, 2.877, -4.493], [-5.738, 4.192, -4.483], [-3.245, 5.881, -4.488], [-5.966, -1.436, -4.475], [-0.76, 4.191, -4.488], [-5.739, 1.565, -4.484], [-0.981, 7.191, -4.492], [-2.492, 1.439, -3.657], [-4.984, -2.878, -3.657], [0.0, 5.755, -3.657], [0.0, 2.878, -3.064], [-2.492, -1.439, -3.064], [-4.984, 2.878, -3.064], [-6.72, 0.128, -2.24], [-1.736, 2.75, -2.24], [-6.498, -2.878, -2.24], [-1.736, 0.128, -2.24], [-4.228, -1.567, -2.24], [-1.513, 5.755, -2.24], [-4.228, 4.445, -2.24], [-6.72, 2.75, -2.24], [-4.005, 1.439, -2.24], [-4.984, 0.0, -1.417], [-7.476, -4.316, -1.417], [-2.492, 4.316, -1.417], [-2.492, 1.439, -0.823], [-4.984, 5.755, -0.823], [-7.476, 1.439, -0.823], [-0.757, 1.311, 0.0], [-5.741, -1.311, 0.0], [-0.979, 4.316, 0.0], [-3.249, 5.627, 0.0], [-0.757, 7.322, 0.0], [-3.471, 0.0, 0.0], [-5.741, 1.311, 0.0], [-3.249, 3.006, 0.0], [-5.963, 4.316, 0.0], [0.0, 2.878, 0.823], [-2.492, -1.439, 0.823], [-4.984, 2.878, 0.823], [-4.984, 0.0, 1.417], [-7.476, -4.316, 1.417], [-2.492, 4.316, 1.417], [-4.228, 1.567, 2.24], [-6.72, -0.128, 2.24], [-4.005, -1.439, 2.24], [-6.72, -2.75, 2.24], [-1.736, -0.128, 2.24], [-6.498, 2.878, 2.24], [-1.736, 5.884, 2.24], [-4.228, 4.188, 2.24], [-1.513, 2.878, 2.24], [-2.492, 1.439, 3.064], [-4.984, -2.878, 3.064], [0.0, 5.755, 3.064], [0.0, 2.878, 3.657], [-2.492, -1.439, 3.657], [-4.984, 2.878, 3.657], [-5.731, -1.564, 4.476], [-3.248, 0.124, 4.482], [-5.966, 1.442, 4.466], [-0.762, 7.067, 4.481], [-5.738, 4.444, 4.466], [-0.983, 1.429, 4.476], [-3.251, 2.747, 4.465], [-0.764, 4.453, 4.476], [-3.469, 5.759, 4.481], [-4.984, 0.018, 5.301], [-7.463, -4.327, 5.3], [-2.51, 4.309, 5.3], [-2.514, 1.45, 5.899], [-4.987, -2.899, 5.899], [0.017, 5.765, 5.899], [-1.724, 3.021, 6.676], [-6.492, -0.019, 6.677], [-6.743, -3.002, 6.676], [-1.526, -0.008, 6.734], [-4.216, -1.315, 6.734], [-1.741, 5.64, 6.733], [-6.728, 2.992, 6.728], [-4.216, 1.311, 6.729], [-4.016, 4.33, 6.729], [-0.002, 2.878, 7.435], [-2.494, 7.194, 7.526], [-4.988, 2.877, 7.735], [-0.089, -0.007, 8.123], [-2.459, 4.392, 8.122], [-4.938, -0.071, 8.124], [-5.628, 1.436, 8.92], [-5.916, 4.151, 8.92], [-3.421, 3.044, 8.921], [-0.847, 1.573, 8.948], [-0.712, 4.262, 8.948], [-5.926, -1.52, 8.95], [-3.345, 5.926, 9.015], [-0.974, 7.092, 9.015], [-3.169, -0.068, 9.018], [-7.222, 1.491, 9.772], [-5.072, 5.503, 9.773], [-2.671, 1.638, 9.776], [-7.48, -1.439, 10.143], [-2.499, -1.44, 10.322], [-1.505, 2.494, 11.337], [-6.405, -2.544, 11.344], [-7.067, 0.046, 11.34], [-6.607, 2.336, 11.433], [-4.653, 4.545, 11.433], [-3.718, 1.748, 11.436], [-2.418, 5.609, 11.507], [-1.17, -0.577, 11.511], [-3.912, -0.721, 11.507], [-3.111, 3.574, 12.275], [-6.537, 4.158, 12.278], [-5.333, 0.898, 12.274], [-0.871, 6.067, 12.59], [-4.296, -2.29, 12.59], [-2.346, 0.533, 12.591], [-0.012, 2.873, 12.792], [-4.999, 2.874, 14.376], [-1.45, 4.131, 14.376], [-0.381, 1.001, 14.378], [-5.683, -0.822, 14.376], [-2.506, 7.193, 14.424], [-1.822, 2.266, 14.422], [-6.058, -2.707, 14.421], [-7.114, 0.427, 14.422], [-4.642, 4.689, 14.432], [-0.72, 7.813, 14.441], [-2.862, 5.33, 14.436], [-6.746, 2.278, 14.434], [-3.939, -0.207, 14.438], [-3.606, 1.66, 14.432], [-2.154, 0.406, 16.118], [-3.221, 3.49, 16.119], [-5.351, 1.027, 16.119], [-0.015, 2.872, 16.11], [-4.283, -2.058, 16.116], [-6.424, 4.106, 16.121], [-1.085, 5.963, 16.116], [-2.506, 7.191, 17.88], [-3.573, 1.648, 17.88], [-5.71, -0.822, 17.879], [-0.371, 1.028, 17.875], [-4.644, 4.724, 17.874], [-6.774, 2.259, 17.882], [-1.436, 4.111, 17.881], [-0.732, 7.806, 17.882], [-1.795, 2.256, 17.873], [-3.936, -0.215, 17.878], [-6.071, -2.68, 17.88], [-2.862, 5.34, 17.878], [-5.002, 2.874, 17.882], [-7.136, 0.404, 17.875], [-2.154, 0.408, 19.612], [-3.217, 3.493, 19.618], [-5.354, 1.025, 19.614], [-0.015, 2.874, 19.616], [-4.29, -2.063, 19.616], [-6.425, 4.108, 19.615], [-1.083, 5.957, 19.616], [-2.505, 7.194, 21.368], [-3.569, 1.641, 21.358], [-5.71, -0.826, 21.366], [-0.375, 1.026, 21.367], [-4.644, 4.726, 21.362], [-6.779, 2.26, 21.361], [-1.437, 4.107, 21.35], [-0.733, 7.806, 21.369], [-1.796, 2.253, 21.358], [-3.928, -0.211, 21.362], [-6.069, -2.676, 21.355], [-2.867, 5.34, 21.359], [-5.004, 2.876, 21.366], [-7.137, 0.406, 21.362], [-2.152, 0.409, 23.117], [-3.214, 3.49, 23.099], [-5.353, 1.019, 23.089], [-0.022, 2.869, 23.099], [-4.28, -2.055, 23.103], [-6.425, 4.119, 23.1], [-1.09, 5.95, 23.098]]}}], "notes_on_the_results": {"notes": ["in cell 1 the two interfaces together hold much more O than the semiconductor's formula gives, as the search could add and remove atoms; a real contact with less O to draw on could have another barrier", "at electron barriers under 0.27 eV the Fermi level is inside r²SCAN's own conduction band, whose electrons may hold the barrier up", "a negative interface energy may mean that the two crystals gain by reacting, or may come from where a free chemical potential was put in its range. The barrier is that of the arrangements found, and another search could give a different one", "the search could add or remove atoms at the chemical potentials given, as if from a reservoir, and the interface energy includes what that gained; had the two crystals been their only source, with pure elements left over, the same cells would give 0.32 J/m², or less if those elements reacted in turn"]}, "run_times": ["structure search with the learned potential PET-MAD, 3 runs (229 to 252 atoms): 1,134 to 1,346 s each on 16 vCPUs (AMD EPYC).", "r²SCAN relaxation in our DFT code (249 atoms): 422 s on 16 vCPUs (AMD EPYC).", "r²SCAN single point in our DFT code (249 atoms): 4,018 s on 16 vCPUs (Intel Xeon)."]}